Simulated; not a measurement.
{"formula": "CaLaNi2Pt6B2", "space_group": "Cmmm", "property": "electric field gradients and quadrupole couplings", "method": {"name": "r²SCAN", "program": "our DFT code", "known_error": "These runs use our DFT code's usual PAW data, as the ground state did."}, "notes": ["The gradients are for atoms at rest. Vzz is the tensor's principal value of largest size. A coupling is the size of eQVzz/h, for the isotope's tabulated quadrupole moment Q (Stone, IAEA, INDC(NDS)-0833, 2021). A site's number counts its element's sites in the structure's order.", "Spin–orbit coupling is left out, which can move the gradients at and beside Pt. In our tests it moved some heavy elements' by next to nothing, and Bi's in Bi₂Se₃ by over half.", "The gradients are those of the magnetic state, whose order, uneven filling of the orbitals or slight distortion can give a site a gradient or an asymmetry that the structure's symmetry forbids. Where it makes a site's atoms differ, the largest is given. An NQR line leaves out the hyperfine field of that order, which would split it."], "caution": "Some of these results are doubtful; see the notes after them.", "values": {"sites": {"Ca": {"Vzz_1e21_V_per_m2": 2.26, "asymmetry": 0.15, "isotope": "43Ca", "quadrupole_coupling_size_MHz": 2.23, "highest_NQR_line_MHz": 0.477}, "La": {"Vzz_1e21_V_per_m2": 9.44, "asymmetry": 0.09, "isotope": "139La", "quadrupole_coupling_size_MHz": 47.0, "highest_NQR_line_MHz": 10.1}, "Ni": {"Vzz_1e21_V_per_m2": -1.22, "asymmetry": 0.39, "isotope": "61Ni", "quadrupole_coupling_size_MHz": 4.8, "highest_NQR_line_MHz": 2.46}, "Pt1": {"Vzz_1e21_V_per_m2": -18.6, "asymmetry": 0.74, "Vzz_axis": "along b"}, "Pt2": {"Vzz_1e21_V_per_m2": -22.1, "asymmetry": 0.32, "Vzz_axis": "at 45° to its shortest bond (to B)"}, "B": {"Vzz_1e21_V_per_m2": -0.27, "asymmetry": 0.51, "isotope": "11B", "quadrupole_coupling_size_MHz": 0.266, "highest_NQR_line_MHz": 0.139}}}, "structure": {"cell": {"a": 5.452, "b": 9.43, "c": 7.238}, "sites": [["Ca", "2a", 0, 0, 0], ["La", "2d", 0, 0, 0.5], ["Ni", "4j", 0, 0.3442, 0.5], ["Pt", "4l", 0, 0.5, 0.2036], ["Pt", "8m", 0.25, 0.25, 0.2127], ["B", "4i", 0, 0.3296, 0]], "relaxed_in": "r²SCAN", "starting_structure": "a calculated one from the Open Quantum Materials Database"}, "ground_state": {"method": "r²SCAN", "program": "our DFT code", "energy_above_hull_meV_per_atom": 40, "magnetic_order": "antiferromagnetic", "kind_of_order_is_decided_in_this_method": false}, "notes_on_the_results": {"notes": ["By Löwdin's projections in our DFT code, Pt1's d orbitals hold 8.90 electrons, and dxy + dx²−y² − (dxz + dyz)/2 − dz² is +0.17, with z along the axis of Vzz; Pt2's d orbitals hold 8.91 electrons, and dxy + dx²−y² − (dxz + dyz)/2 − dz² is +0.16, with z along the axis of Vzz. These counts move charge from anions to cations, so they compare only between sites with like neighbours, and to about 0.03 electron. A positive imbalance makes Vzz more positive, but uneven p orbitals, which aren't counted, often outweigh it.", "The gradient at Pt1 and Pt2 is what is left of large parts that cancel.", "The gradient at Ni is less sure than the known error says. In our repeats of gradients over 0.3 × 10²¹ V/m² that passed our other checks, our DFT code's and VASP's sizes differed by over a quarter at 17 of 48 sites of Ni, against 4% of the sites of most other elements.", "At Ca, La, Ni and B, a coarser mesh of k-points may change the gradient by up to a quarter, or by 0.04 × 10²¹ V/m² where it is small.", "We haven't compared a gradient at Pt1 and Pt2 with measurement, so the known error doesn't cover it.", "The remaining notes are on the crystal's structure and ground state.", "The crystal's relaxation began in space group P6/mmm with 12 atoms in the primitive cell, and didn't keep that symmetry.", "The magnetic order is undecided, since the lowest states are too close to rank with confidence. Only some starts reach its moments, and DFT often gives such a metal moments that the real one lacks, so this one's may not be real."]}, "run_times": {"this_property": ["Our DFT code, r²SCAN single point with electric field gradients (24 atoms, 540 k-points, spin-polarised): 6.7 min on 16 vCPUs (Intel Xeon).", "Our DFT code, r²SCAN single point with electric field gradients on a coarser k-mesh as a check (24 atoms, 240 k-points, spin-polarised): 3.2 min on 16 vCPUs (Intel Xeon).", "Our DFT code, r²SCAN single point (24 atoms, 350 k-points, spin-polarised): 2.5 min on 16 vCPUs (AMD EPYC).", "Together these used 3.3 vCPU-hours."]}}